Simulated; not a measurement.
{"series": "B on Zn in ZnO", "what_changes": "the dopant's concentration, and with it the shape of its ordered array", "about": "These values are gathered from the members' own records, and the series may have further members that aren't given here. A pair of members is compared in the methods that have both. The methods disagree on it if two put it in opposite orders, each by more than any stated margin, and it's otherwise too close to tell if one is within that margin. Signs are counted likewise. A percentage is null where the mean size is within the margin. Agreement between methods doesn't show that they're right.", "quantities": [{"quantity": "free electrons for each dopant, with holes negative", "methods_and_checks": ["Plane-wave PAW calculations in VASP 6.6.1 (our patched build) of ordered supercells with the undoped lattice, on r²SCAN's structures (with rVV10 in a layered host), with no spin–orbit coupling. Our own script unfolds their bands onto the host's."], "members": [{"member": "1.39% of the Zn sites (5.9×10²⁰ cm⁻³)", "r²SCAN": 1.0, "TASK": 1.0, "LAK": 1.0}, {"member": "2.78% of the Zn sites (1.2×10²¹ cm⁻³)", "HSE06": 1.0, "r²SCAN": 1.0, "TASK": 1.0, "LAK": 1.0}, {"member": "6.25% of the Zn sites (2.6×10²¹ cm⁻³)", "note": "In HSE06, r²SCAN, TASK and LAK its effect on the Fermi level is uncertain. In HSE06, r²SCAN, TASK and LAK it mixes so much with the band that its mass is rough.", "HSE06": 1.0, "r²SCAN": 1.0, "TASK": 1.0, "LAK": 1.0}], "agreement": {"margin": 0.15, "all methods": {"on_each_member's_sign": {"agree": 3, "disagree": 0}, "on_each_pair's_order": {"agree": 0, "disagree": 0, "too_close_to_tell": 3}}, "TASK against r²SCAN": {"on_each_member's_sign": {"agree": 3, "disagree": 0}, "on_each_pair's_order": {"agree": 0, "disagree": 0, "too_close_to_tell": 3}, "mean_difference": 0.0, "mean_absolute_difference_as_percent_of_the_mean_size": 0.0, "mean_absolute_difference_in_changes_between_members_as_percent_of_their_mean_size": null}, "LAK against r²SCAN": {"on_each_member's_sign": {"agree": 3, "disagree": 0}, "on_each_pair's_order": {"agree": 0, "disagree": 0, "too_close_to_tell": 3}, "mean_difference": 0.0, "mean_absolute_difference_as_percent_of_the_mean_size": 0.0, "mean_absolute_difference_in_changes_between_members_as_percent_of_their_mean_size": null}, "HSE06 against r²SCAN": {"on_each_member's_sign": {"agree": 2, "disagree": 0}, "on_each_pair's_order": {"agree": 0, "disagree": 0, "too_close_to_tell": 1}, "mean_difference": 0.0, "mean_absolute_difference_as_percent_of_the_mean_size": 0.0, "mean_absolute_difference_in_changes_between_members_as_percent_of_their_mean_size": null}}}, {"quantity": "the change in the gap between the host's band edges, at the undoped lattice, in eV", "methods_and_checks": ["Plane-wave PAW calculations in VASP 6.6.1 (our patched build) of ordered supercells with the undoped lattice, on r²SCAN's structures (with rVV10 in a layered host), with no spin–orbit coupling. Our own script unfolds their bands onto the host's. None of these functionals has the carriers' dynamical screening, which narrows a real doped crystal's gap, and only the hybrid has part of their exchange. The gap's narrowing by carriers missed our check: for Si in β-Ga₂O₃ and Zn in GaAs, HSE06 gave only about 12% of that inferred from measurements, and the meta-GGAs about 5%. For 11 isovalent dopants in tetrahedral hosts and In₂O₃, HSE06's change of gap, with the lattice free, always had the measured sign, and a median error of 0.02 eV, or 18% (15 to 34% in the meta-GGAs). It missed our check on the differences between one host's dopants. The array's shape matters. For 147 dopants in two shapes of cell, scaled to one concentration, r²SCAN's change of gap differed by a median of 0.012 eV (28% of it), and for one in ten by over 0.04 eV, or more than its own size. The edges are the host's own, at Γ and at Γ, and each is the mean of any states that the dopant splits, at one k-point of the cell. Its own states, a split-off one or another valley may lie further into the gap."], "members": [{"member": "1.39% of the Zn sites (5.9×10²⁰ cm⁻³)", "r²SCAN": -0.017, "TASK": -0.038, "LAK": -0.016}, {"member": "2.78% of the Zn sites (1.2×10²¹ cm⁻³)", "HSE06": -0.168, "r²SCAN": -0.049, "TASK": -0.094, "LAK": -0.05}, {"member": "6.25% of the Zn sites (2.6×10²¹ cm⁻³)", "note": "In HSE06, r²SCAN, TASK and LAK its effect on the Fermi level is uncertain. In HSE06, r²SCAN, TASK and LAK it mixes so much with the band that its mass is rough.", "HSE06": -0.424, "r²SCAN": -0.194, "TASK": -0.313, "LAK": -0.208}], "agreement": {"margin": 0.01, "all methods": {"on_each_member's_sign": {"agree": 3, "disagree": 0}, "on_each_pair's_order": {"agree": 3, "disagree": 0}}, "TASK against r²SCAN": {"on_each_member's_sign": {"agree": 3, "disagree": 0}, "on_each_pair's_order": {"agree": 3, "disagree": 0}, "mean_difference": -0.0617, "mean_absolute_difference_as_percent_of_the_mean_size": 71.2, "mean_absolute_difference_in_changes_between_members_as_percent_of_their_mean_size": 55.4}, "LAK against r²SCAN": {"on_each_member's_sign": {"agree": 3, "disagree": 0}, "on_each_pair's_order": {"agree": 3, "disagree": 0}, "mean_difference": -0.00467, "mean_absolute_difference_as_percent_of_the_mean_size": 6.2, "mean_absolute_difference_in_changes_between_members_as_percent_of_their_mean_size": 8.5}, "HSE06 against r²SCAN": {"on_each_member's_sign": {"agree": 2, "disagree": 0}, "on_each_pair's_order": {"agree": 1, "disagree": 0}, "mean_difference": -0.174, "mean_absolute_difference_as_percent_of_the_mean_size": 143.6, "mean_absolute_difference_in_changes_between_members_as_percent_of_their_mean_size": 76.6}}}, {"quantity": "the change in the gap once the lattice is free, in eV", "methods_and_checks": ["Plane-wave PAW calculations in VASP 6.6.1 (our patched build) of ordered supercells with the undoped lattice, on r²SCAN's structures (with rVV10 in a layered host), with no spin–orbit coupling. Our own script unfolds their bands onto the host's. None of these functionals has the carriers' dynamical screening, which narrows a real doped crystal's gap, and only the hybrid has part of their exchange. The gap's narrowing by carriers missed our check: for Si in β-Ga₂O₃ and Zn in GaAs, HSE06 gave only about 12% of that inferred from measurements, and the meta-GGAs about 5%. For 11 isovalent dopants in tetrahedral hosts and In₂O₃, HSE06's change of gap, with the lattice free, always had the measured sign, and a median error of 0.02 eV, or 18% (15 to 34% in the meta-GGAs). It missed our check on the differences between one host's dopants. The array's shape matters. For 147 dopants in two shapes of cell, scaled to one concentration, r²SCAN's change of gap differed by a median of 0.012 eV (28% of it), and for one in ten by over 0.04 eV, or more than its own size. The edges are the host's own, at Γ and at Γ, and each is the mean of any states that the dopant splits, at one k-point of the cell. Its own states, a split-off one or another valley may lie further into the gap. To that is added the undoped host's change of gap, in r²SCAN, under the strain that would free the doped cell."], "members": [{"member": "1.39% of the Zn sites (5.9×10²⁰ cm⁻³)", "r²SCAN": -0.006, "TASK": -0.028, "LAK": -0.006}, {"member": "2.78% of the Zn sites (1.2×10²¹ cm⁻³)", "HSE06": -0.148, "r²SCAN": -0.028, "TASK": -0.074, "LAK": -0.029}, {"member": "6.25% of the Zn sites (2.6×10²¹ cm⁻³)", "note": "In HSE06, r²SCAN, TASK and LAK its effect on the Fermi level is uncertain. In HSE06, r²SCAN, TASK and LAK it mixes so much with the band that its mass is rough.", "HSE06": -0.374, "r²SCAN": -0.144, "TASK": -0.263, "LAK": -0.158}], "agreement": {"margin": 0.01, "all methods": {"on_each_member's_sign": {"agree": 2, "disagree": 0, "too_close_to_tell": 1}, "on_each_pair's_order": {"agree": 3, "disagree": 0}}, "TASK against r²SCAN": {"on_each_member's_sign": {"agree": 2, "disagree": 0, "too_close_to_tell": 1}, "on_each_pair's_order": {"agree": 3, "disagree": 0}, "mean_difference": -0.0623, "mean_absolute_difference_as_percent_of_the_mean_size": 105.1, "mean_absolute_difference_in_changes_between_members_as_percent_of_their_mean_size": 70.3}, "LAK against r²SCAN": {"on_each_member's_sign": {"agree": 2, "disagree": 0, "too_close_to_tell": 1}, "on_each_pair's_order": {"agree": 3, "disagree": 0}, "mean_difference": -0.005, "mean_absolute_difference_as_percent_of_the_mean_size": 8.4, "mean_absolute_difference_in_changes_between_members_as_percent_of_their_mean_size": 10.1}, "HSE06 against r²SCAN": {"on_each_member's_sign": {"agree": 2, "disagree": 0}, "on_each_pair's_order": {"agree": 1, "disagree": 0}, "mean_difference": -0.175, "mean_absolute_difference_as_percent_of_the_mean_size": 203.5, "mean_absolute_difference_in_changes_between_members_as_percent_of_their_mean_size": 94.8}}}, {"quantity": "the Fermi level's depth into the conduction band, in eV", "methods_and_checks": ["Plane-wave PAW calculations in VASP 6.6.1 (our patched build) of ordered supercells with the undoped lattice, on r²SCAN's structures (with rVV10 in a layered host), with no spin–orbit coupling. Our own script unfolds their bands onto the host's. The rise of the absorption edge, or of the Fermi level over the valence edge, missed our check: for 10 donors in oxides and GaN, HSE06's was always above the measured one, by a median of 0.24 eV, or 82%, and the meta-GGAs' by 0.23 to 0.29 eV. It had the right order in 39 of the 41 pairs of one lab's samples that differ by over 0.05 eV. Between two shapes of cell, for 120 donors and acceptors in r²SCAN, the dopant's effect on the Fermi level differed by a median of 0.006 eV (2% of its depth), and for one in ten by over 0.04 eV (9%). Its effect on the mass differed by under 4% of the mass for nine in ten."], "members": [{"member": "1.39% of the Zn sites (5.9×10²⁰ cm⁻³)", "r²SCAN": 0.861, "TASK": 0.783, "LAK": 0.827}, {"member": "2.78% of the Zn sites (1.2×10²¹ cm⁻³)", "HSE06": 1.185, "r²SCAN": 1.193, "TASK": 1.12, "LAK": 1.158}, {"member": "6.25% of the Zn sites (2.6×10²¹ cm⁻³)", "note": "In HSE06, r²SCAN, TASK and LAK its effect on the Fermi level is uncertain. In HSE06, r²SCAN, TASK and LAK it mixes so much with the band that its mass is rough.", "HSE06": 1.615, "r²SCAN": 1.582, "TASK": 1.483, "LAK": 1.54}], "agreement": {"margin": 0.03, "all methods": {"on_each_member's_sign": {"agree": 3, "disagree": 0}, "on_each_pair's_order": {"agree": 3, "disagree": 0}}, "TASK against r²SCAN": {"on_each_member's_sign": {"agree": 3, "disagree": 0}, "on_each_pair's_order": {"agree": 3, "disagree": 0}, "mean_difference": -0.0833, "mean_absolute_difference_as_percent_of_the_mean_size": 6.9, "mean_absolute_difference_in_changes_between_members_as_percent_of_their_mean_size": 3.6}, "LAK against r²SCAN": {"on_each_member's_sign": {"agree": 3, "disagree": 0}, "on_each_pair's_order": {"agree": 3, "disagree": 0}, "mean_difference": -0.037, "mean_absolute_difference_as_percent_of_the_mean_size": 3.1, "mean_absolute_difference_in_changes_between_members_as_percent_of_their_mean_size": 1.1}, "HSE06 against r²SCAN": {"on_each_member's_sign": {"agree": 2, "disagree": 0}, "on_each_pair's_order": {"agree": 1, "disagree": 0}, "mean_difference": 0.0125, "mean_absolute_difference_as_percent_of_the_mean_size": 1.5, "mean_absolute_difference_in_changes_between_members_as_percent_of_their_mean_size": 10.5}}}, {"quantity": "the electrons' optical mass, in free electron masses", "methods_and_checks": ["Plane-wave PAW calculations in VASP 6.6.1 (our patched build) of ordered supercells with the undoped lattice, on r²SCAN's structures (with rVV10 in a layered host), with no spin–orbit coupling. Our own script unfolds their bands onto the host's. The masses missed our check against measured plasma energies: for 10 pairs of host and dopant, HSE06's median error was 32%, and the meta-GGAs' 19 to 34%. In HSE06, Mo in In₂O₃ got no mass, and counts as a miss. P in Ge was within 1%, Sn in In₂O₃ about 10% too light, C in GaAs 45% too heavy, and Nb in SrTiO₃ 65% too light. Two labs' masses for Al in ZnO themselves differ by a factor of 1.8. Between two shapes of cell, for 120 donors and acceptors in r²SCAN, the dopant's effect on the Fermi level differed by a median of 0.006 eV (2% of its depth), and for one in ten by over 0.04 eV (9%). Its effect on the mass differed by under 4% of the mass for nine in ten."], "members": [{"member": "1.39% of the Zn sites (5.9×10²⁰ cm⁻³)", "r²SCAN": 0.398, "TASK": 0.4, "LAK": 0.401}, {"member": "2.78% of the Zn sites (1.2×10²¹ cm⁻³)", "HSE06": 0.447, "r²SCAN": 0.48, "TASK": 0.47, "LAK": 0.48}, {"member": "6.25% of the Zn sites (2.6×10²¹ cm⁻³)", "note": "In HSE06, r²SCAN, TASK and LAK its effect on the Fermi level is uncertain. In HSE06, r²SCAN, TASK and LAK it mixes so much with the band that its mass is rough.", "HSE06": 0.633, "r²SCAN": 0.695, "TASK": 0.679, "LAK": 0.693}], "agreement": {"margin": 0.05, "all methods": {"on_each_member's_sign": {"agree": 3, "disagree": 0}, "on_each_pair's_order": {"agree": 3, "disagree": 0}}, "TASK against r²SCAN": {"on_each_member's_sign": {"agree": 3, "disagree": 0}, "on_each_pair's_order": {"agree": 3, "disagree": 0}, "mean_difference": -0.008, "mean_absolute_difference_as_percent_of_the_mean_size": 1.8, "mean_absolute_difference_in_changes_between_members_as_percent_of_their_mean_size": 6.1}, "LAK against r²SCAN": {"on_each_member's_sign": {"agree": 3, "disagree": 0}, "on_each_pair's_order": {"agree": 3, "disagree": 0}, "mean_difference": 0.000333, "mean_absolute_difference_as_percent_of_the_mean_size": 0.3, "mean_absolute_difference_in_changes_between_members_as_percent_of_their_mean_size": 1.7}, "HSE06 against r²SCAN": {"on_each_member's_sign": {"agree": 2, "disagree": 0}, "on_each_pair's_order": {"agree": 1, "disagree": 0}, "mean_difference": -0.0475, "mean_absolute_difference_as_percent_of_the_mean_size": 8.1, "mean_absolute_difference_in_changes_between_members_as_percent_of_their_mean_size": 13.5}}}, {"quantity": "the electrons' optical mass over that of the undoped host's rigid bands with as many, less one, in %", "methods_and_checks": ["Plane-wave PAW calculations in VASP 6.6.1 (our patched build) of ordered supercells with the undoped lattice, on r²SCAN's structures (with rVV10 in a layered host), with no spin–orbit coupling. Our own script unfolds their bands onto the host's. Between two shapes of cell, for 120 donors and acceptors in r²SCAN, the dopant's effect on the Fermi level differed by a median of 0.006 eV (2% of its depth), and for one in ten by over 0.04 eV (9%). Its effect on the mass differed by under 4% of the mass for nine in ten."], "members": [{"member": "1.39% of the Zn sites (5.9×10²⁰ cm⁻³)", "r²SCAN": 1.0, "TASK": 1.0, "LAK": 1.0}, {"member": "2.78% of the Zn sites (1.2×10²¹ cm⁻³)", "HSE06": 0.0, "r²SCAN": 2.0, "TASK": 2.0, "LAK": 2.0}, {"member": "6.25% of the Zn sites (2.6×10²¹ cm⁻³)", "note": "In HSE06, r²SCAN, TASK and LAK its effect on the Fermi level is uncertain. In HSE06, r²SCAN, TASK and LAK it mixes so much with the band that its mass is rough.", "HSE06": 15.0, "r²SCAN": 19.0, "TASK": 22.0, "LAK": 20.0}], "agreement": {"margin": 8.0, "all methods": {"on_each_member's_sign": {"agree": 1, "disagree": 0, "too_close_to_tell": 2}, "on_each_pair's_order": {"agree": 2, "disagree": 0, "too_close_to_tell": 1}}, "TASK against r²SCAN": {"on_each_member's_sign": {"agree": 1, "disagree": 0, "too_close_to_tell": 2}, "on_each_pair's_order": {"agree": 2, "disagree": 0, "too_close_to_tell": 1}, "mean_difference": 1.0, "mean_absolute_difference_as_percent_of_the_mean_size": null, "mean_absolute_difference_in_changes_between_members_as_percent_of_their_mean_size": 16.7}, "LAK against r²SCAN": {"on_each_member's_sign": {"agree": 1, "disagree": 0, "too_close_to_tell": 2}, "on_each_pair's_order": {"agree": 2, "disagree": 0, "too_close_to_tell": 1}, "mean_difference": 0.333, "mean_absolute_difference_as_percent_of_the_mean_size": null, "mean_absolute_difference_in_changes_between_members_as_percent_of_their_mean_size": 5.6}, "HSE06 against r²SCAN": {"on_each_member's_sign": {"agree": 1, "disagree": 0, "too_close_to_tell": 1}, "on_each_pair's_order": {"agree": 1, "disagree": 0}, "mean_difference": -3.0, "mean_absolute_difference_as_percent_of_the_mean_size": 28.6, "mean_absolute_difference_in_changes_between_members_as_percent_of_their_mean_size": 11.8}}}, {"quantity": "the rise of the vertical absorption edge with electrons, at the undoped lattice, in eV", "methods_and_checks": ["Plane-wave PAW calculations in VASP 6.6.1 (our patched build) of ordered supercells with the undoped lattice, on r²SCAN's structures (with rVV10 in a layered host), with no spin–orbit coupling. Our own script unfolds their bands onto the host's. None of these functionals has the carriers' dynamical screening, which narrows a real doped crystal's gap, and only the hybrid has part of their exchange. The rise of the absorption edge, or of the Fermi level over the valence edge, missed our check: for 10 donors in oxides and GaN, HSE06's was always above the measured one, by a median of 0.24 eV, or 82%, and the meta-GGAs' by 0.23 to 0.29 eV. It had the right order in 39 of the 41 pairs of one lab's samples that differ by over 0.05 eV."], "members": [{"member": "1.39% of the Zn sites (5.9×10²⁰ cm⁻³)", "r²SCAN": 0.931, "TASK": 0.834, "LAK": 0.896}, {"member": "2.78% of the Zn sites (1.2×10²¹ cm⁻³)", "HSE06": 1.158, "r²SCAN": 1.279, "TASK": 1.164, "LAK": 1.242}, {"member": "6.25% of the Zn sites (2.6×10²¹ cm⁻³)", "note": "In HSE06, r²SCAN, TASK and LAK its effect on the Fermi level is uncertain. In HSE06, r²SCAN, TASK and LAK it mixes so much with the band that its mass is rough.", "HSE06": 1.426, "r²SCAN": 1.613, "TASK": 1.401, "LAK": 1.556}], "agreement": {"margin": 0.03, "all methods": {"on_each_member's_sign": {"agree": 3, "disagree": 0}, "on_each_pair's_order": {"agree": 3, "disagree": 0}}, "TASK against r²SCAN": {"on_each_member's_sign": {"agree": 3, "disagree": 0}, "on_each_pair's_order": {"agree": 3, "disagree": 0}, "mean_difference": -0.141, "mean_absolute_difference_as_percent_of_the_mean_size": 11.1, "mean_absolute_difference_in_changes_between_members_as_percent_of_their_mean_size": 16.9}, "LAK against r²SCAN": {"on_each_member's_sign": {"agree": 3, "disagree": 0}, "on_each_pair's_order": {"agree": 3, "disagree": 0}, "mean_difference": -0.043, "mean_absolute_difference_as_percent_of_the_mean_size": 3.4, "mean_absolute_difference_in_changes_between_members_as_percent_of_their_mean_size": 3.2}, "HSE06 against r²SCAN": {"on_each_member's_sign": {"agree": 2, "disagree": 0}, "on_each_pair's_order": {"agree": 1, "disagree": 0}, "mean_difference": -0.154, "mean_absolute_difference_as_percent_of_the_mean_size": 10.7, "mean_absolute_difference_in_changes_between_members_as_percent_of_their_mean_size": 19.8}}}, {"quantity": "the lattice's mean linear strain over the dopants' density, in Å³", "methods_and_checks": ["r²SCAN in VASP 6.6.1 (our patched build): the stress of an ordered supercell, relaxed at the undoped lattice, over the host's stiffness. Against measured lattices, for 17 dopants in Si, Ge, diamond, GaAs, GaSb and two oxides, the median error in the strain over the dopants' density was 0.25 Å³, or 9%, with every sign right, which passed our check. In those oxides, Nb's in SrTiO₃ was 1% too large, and Sn's in In₂O₃ 37% too small. It has no layered host."], "members": [{"member": "1.39% of the Zn sites (5.9×10²⁰ cm⁻³)", "r²SCAN": -4.28}, {"member": "2.78% of the Zn sites (1.2×10²¹ cm⁻³)", "r²SCAN": -4.13}, {"member": "6.25% of the Zn sites (2.6×10²¹ cm⁻³)", "note": "In HSE06, r²SCAN, TASK and LAK its effect on the Fermi level is uncertain. In HSE06, r²SCAN, TASK and LAK it mixes so much with the band that its mass is rough.", "r²SCAN": -3.99}]}]}